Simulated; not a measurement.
{"formula": "V4SiSb2", "space_group": "I4/mcm", "property": "electron–phonon coupling and superconductivity", "method": {"name": "An attempt at harmonic phonons and their coupling to the electrons by linear response in r²SCAN, without spin–orbit coupling, and then at the isotropic Eliashberg equations, with an assumed μ* of 0.13, the conventional value (arXiv:cond-mat/9604124), which we take at the phonons' root mean square energy", "program": "dft", "known_error": "In our tests on 39 superconductors it gave 0.3 to 5.5 times the measured transition temperature, and typically 1.3 times, on 20 its λ was typically 1.5 times the value inferred from experiment, and a few metals that hardly superconduct, or don't, got transitions of up to 12 K."}, "notes": ["Spin fluctuations are left out, and if they are strong here they would lower the transition, or remove it.", "In our test, V and two compounds of Ni got three to five times their measured transitions, and other crystals that are rich in V, Cr or Ni may too.", "The remaining notes are on the crystal's structure and ground state.", "r²SCAN can give a metal moments that are too large, or that the real one lacks, and can choose the wrong order."], "caution": "Some of these results are doubtful; see the notes after them.", "values": {"electron_phonon_coupling_lambda": null, "superconducting_temperature_K": null}, "structure": {"cell": {"a": 10.024, "c": 4.718}, "sites": [["V", "16k", 0.0801, 0.2062, 0], ["Si", "4a", 0, 0, 0.25], ["Sb", "8h", 0.1483, 0.6483, 0]], "relaxed_in": "r²SCAN", "starting_structure": "a calculated one from the Materials Project"}, "ground_state": {"method": "r²SCAN", "program": "dft", "energy_above_hull_meV_per_atom": 8, "magnetic_order": "antiferromagnetic"}, "notes_on_the_results": {"notes": ["No value is given. The ground state has moments, which a run in PBEsol didn't keep, and this calculation is of the crystal without them.", "The run's numbers follow all the same. They may be far off.", "The DFT code relaxed the crystal again in r²SCAN, where its volume is 4.8% smaller. Linear response gave its harmonic phonons and their coupling to the electrons, on a mesh that stands for a supercell 14 Å wide. The electrons' smearing of 0.4 eV, with which the phonons were calculated, can hide a weak charge-density wave. For the sums over the Fermi surface, the phonons and their coupling were interpolated onto a much denser mesh.", "Coupling: λ = 0.68, with 0.89 states per eV per atom at r²SCAN's Fermi level. The density of states is averaged over much less than 0.1 eV, and a mean over that range differs from it. The phonons that couple have a logarithmic mean of 19.0 meV and a root mean square of 23.2 meV, so λ⟨ω²⟩ = 366 meV². That product goes inversely as the mass of the atoms that move, so it weighs light atoms most, and compares the strength of scattering only between crystals of like masses. The highest phonon is 75.3 meV.", "Phonons under 18.7 meV give half of λ. By wavevector, the 46% of the zone that couples most strongly gives half. The three lowest of the 42 branches give 13%. By the atoms that move, V gives 0.37, Si gives 0.03 and Sb gives 0.28.", "Transition: the isotropic Eliashberg equations give 4.9 K with an assumed repulsion of μ* = 0.13 at the phonons' root mean square energy, 6.8 K with 0.10 and 3.4 K with 0.16. McMillan's formula gives 5.4 K, and Allen and Dynes's 5.6 K.", "The anisotropic equations, which let the gap vary over the Fermi surface as it can in a clean crystal, and follow the density of states away from the Fermi level, give 5.6 K. At a quarter of that temperature, the middle 90% of the states at the Fermi level have gaps of 0.55 to 1.04 meV, a spread of 60% of their mean.", "The coupling makes the electrons 1 + λ = 1.68 times as heavy, and with that their heat capacity over the temperature is γ = 24.55 mJ/(mol K²) per formula unit. The bands alone give a plasma energy of E = 2.6 eV and a Fermi speed of v = 0.22 × 10⁶ m/s, in the mean over directions. Without defects, the London penetration depth is then ħc√(1 + λ)/E = 97 nm. Mitrović's fit gives a superconducting gap of Δ = 0.763 meV for the isotropic transition, and so a coherence length of ħv/(πΔ(1 + λ)) = 36.1 nm.", "With an eighth of the points on the mesh for the Fermi surface, λ comes out within 1%, and the transition 0.1 K lower. The full mesh's density of states is within 3% of the converged one. The phonons' own mesh wasn't refined. The phonons were calculated directly at none of the wavevectors that would double the primitive cell, so an instability there could be missed."]}, "run_times": {"this_property": ["r²SCAN single point, 2 runs (14 atoms): 12 s (45 k-points) and 34 s (375 k-points) on 4 vCPUs (Intel Xeon).", "r²SCAN relaxation (14 atoms, 160 k-points, 7 steps): 14 s on 16 vCPUs (Intel Xeon).", "r²SCAN DFPT electron–phonon coupling with its ground state, Boltzmann resistivity and Eliashberg equations (14 atoms, 6×6×6 k-mesh, 3×3×3 q-mesh, 18×18×18 fine k- and q-mesh): 33 min on 60 vCPUs (Intel Xeon).", "Together these used 33 vCPU-hours."]}}